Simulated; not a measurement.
{"step": "SiH2Cl2* → SiHCl2* + H*", "face": "NiSi(111)", "about": "Part of a network of reactions for the thermal atomic layer deposition of NiSi on itself. The slab was cut from the crystal at rev-vdW-DF2's lattice (a = 5.156, b = 3.364, c = 5.600 Å), and is 8.2 Å thick, with its lowest 57% of atoms held and Ni and Si outermost. In rev-vdW-DF2 it had the lowest surface energy, by only 1 to 3%, of 39 endings of 9 low-index faces that aren't polar, each in its smallest cell, at chemical potentials midway between those of the film's equilibria with its two neighbouring solids. In rev-vdW-DF2's tests of this slab with Cl, CO and an adatom, a finer k-mesh than the energies' moved an energy of adsorption by up to 0.01 eV (0.8%), a wider cell (where the site was the same) by 0.009 eV (0.7%), and more held layers by 0.03 eV (2.3%), where the percentages are of those energies' mean size.", "method": "Plane-wave PAW DFT in our DFT code. rev-vdW-DF2 made the structures and vibrations, from starts that learned potentials proposed, and r²SCAN+rVV10, optB88-vdW and RPBE are single points on those structures. optB88-vdW is close kin to rev-vdW-DF2, so their agreement shows little, and RPBE has no dispersion, so it binds large fragments too weakly. A star marks what is adsorbed. Each fragment is alone in its cell on a clean face, where a film that grows is crowded and rough. Energies are electronic, with no zero-point energy unless they say so. The slab is Ni42Si48, with its lowest 51 atoms held, in a cell of 1.16 nm² by 25 Å, with a dipole correction. Its k-mesh is 2×2 shifted for structures and 3×3 shifted for energies, which are extrapolated from a Gaussian smearing of 0.2 eV. Each energy had a search for lower electronic states. rev-vdW-DF2's also tested for a magnet, and the other methods have spin only where it found one. Wavenumbers are with the slab held still, so by the reduced mass the stretch of a bond to one of its atoms is too low, by up to about half where that atom is much the lighter. Reactants and products are each at their lowest found, and apart, from runs that aren't among those timed here. For a metal complex that any cycle doses, a whole silane, H2, O2, O3 and N2O, that is only among the forms in which it lands from the gas. Free molecules and solids were relaxed in rev-vdW-DF2 too, in cells and meshes of their own, and each method has one cutoff for them and the slab. Atoms count as bonded within 1.22 times the sum of their covalent radii plus 0.1 Å, and hollows of different stacking aren't told apart.", "search": "The learned potential PET-MAD began 18 scans and 40 guesses with the bonds half made, and refined the lowest, which it also tried at 24 other places. Another learned potential climbed from 32 copies of the lowest tops. DFT tried 4 of the lowest paths, and a lower one may exist. Moves between sites and conformers are taken to be faster than the step. One calculator jumped between all these structures, which is the likely cause of any warning on its trajectory's energy.", "known_errors": ["Against 15 barriers of small molecules on Ru, Rh, Ir and NiAl, derived from measurements (three are those of functionals that match molecular beams, one of them RPBE), the mean absolute error was 0.41 eV (46% of the mean size) in rev-vdW-DF2, 0.50 (55%) in r²SCAN+rVV10, 0.35 (39%) in optB88-vdW and 0.16 (18%) in RPBE. On average rev-vdW-DF2 put the 7 from the gas 0.56 eV (77%) too low, the 5 splittings on the surface 0.29 eV (31%) too low and the 3 recombinations 0.28 eV (22%) too high. In rev-vdW-DF2, 29 differences between them of over 0.2 eV (0.87 on average) were 58% off, and 86% had the right sign. So rev-vdW-DF2 missed our pass mark (0.2 eV and 25%, with differences under 50% off and 85% right in sign). RPBE met it. Trends between faces are barely tested. No measured case had a halogen, a precursor or a large ligand, or was on Mo or a silicide.", "A random 162 steps were searched again on PET-MAD alone, about three times as hard and from another seed. In rev-vdW-DF2 its top was over 0.1 eV lower (about 14% of a typical barrier) in 24, and that much higher in 11. Only 10 of the lower ones were converged saddles that lead to the products, and those were at most 0.5 eV lower.", "As a test of the program alone, VASP made r²SCAN+rVV10 single points on the same structures for 1099 steps of smaller fragments without spin. Its barriers differed from our DFT code's by a mean 0.004 eV (0.6% of their mean size), and by at most 0.03."], "outcome": "The top is a saddle that was converged on DFT's forces, with a negative curvature along its mode. DFT relaxations from its two sides gave the structures before and after it. Those could stop at 0.05 eV/Å, so either may be a shelf and no true minimum.", "top_above_the_reactants_eV": {"rev-vdW-DF2": 0.18, "r²SCAN+rVV10": 0.16, "optB88-vdW": 0.27, "RPBE": 0.28, "range": "0.12 eV, 54% of their mean size (0.11 eV without RPBE)"}, "top_above_the_free_molecule_eV": {"rev-vdW-DF2": -0.22, "r²SCAN+rVV10": -0.26, "optB88-vdW": -0.22, "RPBE": 0.48, "range": "0.74 eV, 251% of their mean size (0.04 eV without RPBE)", "signs": "differ, but only by RPBE's"}, "reaction_energy_eV": {"rev-vdW-DF2": -1.27, "r²SCAN+rVV10": -1.47, "optB88-vdW": -1.24, "RPBE": -1.21, "range": "0.26 eV, 20% of their mean size (0.23 eV without RPBE)", "signs": "agree"}, "rates": {"about": "By transition-state theory, at kT/h over the highest in free energy of the top and the two sides, with no tunnelling, diffusion or count of equivalent paths. Where two fragments meet, a constant is per site, and is to be multiplied by both coverages. The adsorbate's atoms vibrate harmonically on a rigid slab, with imaginary modes and those under 50 cm⁻¹ raised to that, which understates the entropy of what is loosely bound.", "°C": [200, 300, 400], "forward": {"rev-vdW-DF2_zero_point_change_to_the_top_eV": -0.02, "rev-vdW-DF2_prefactor_over_the_top_at_300_°C_per_s": "3.6e+11", "log10_rate_constant_per_s": {"rev-vdW-DF2": [9.8, 10.1, 10.3], "r²SCAN+rVV10": [10.0, 10.3, 10.5], "optB88-vdW": [8.9, 9.3, 9.7], "RPBE": [8.8, 9.2, 9.6], "range": [1.2, 1.1, 0.9], "range_without_RPBE": [1.1, 1.0, 0.8]}}, "backward": {"rev-vdW-DF2_zero_point_change_to_the_top_eV": 0.01, "rev-vdW-DF2_prefactor_over_the_top_at_300_°C_per_s": "3.2e+12", "log10_rate_constant_per_s": {"rev-vdW-DF2": [-3.0, -0.3, 1.6], "r²SCAN+rVV10": [-4.9, -1.9, 0.3], "optB88-vdW": [-3.6, -0.8, 1.2], "RPBE": [-3.4, -0.6, 1.3], "range": [1.9, 1.6, 1.3], "range_without_RPBE": [1.9, 1.6, 1.3]}}, "from_the_gas": {"about": "Of an ideal gas that is trapped at every collision, and then either leaves or takes this step, on 15 sites a nm².", "collisions_per_site_and_s_at_10_Pa": [8000.0, 7300.0, 6700.0], "log10_chance_per_collision": {"rev-vdW-DF2": [-2.2, -2.4, -2.6], "r²SCAN+rVV10": [-1.7, -2.0, -2.2], "optB88-vdW": [-2.1, -2.4, -2.5], "RPBE": [-9.6, -8.6, -7.8], "range": [7.9, 6.6, 5.6], "range_without_RPBE": [0.5, 0.4, 0.4]}}}, "in_rev-vdW-DF2": {"apart": {"SiH2Cl2*": "no bond to the slab", "SiHCl2*": "Si to 1 Si", "H*": "H to 1 Si"}, "along_the_path": {"before": {"eV_against_the_top_on_the_structures_mesh": -0.14, "parting_Si2–H4_Å": 1.48, "bonded": "no bond to the slab"}, "top": {"eV_against_the_top_on_the_structures_mesh": 0.0, "parting_Si2–H4_Å": 1.56, "bonded": "Si to 1 Ni; H to 1 Ni"}, "after": {"eV_against_the_top_on_the_structures_mesh": -0.25, "parting_Si2–H4_Å": 2.54, "bonded": "Si to 1 Ni; H to 1 Ni and 1 Si"}}, "at_the_top": {"bonds_to_the_slab_Å": {"Si2–Ni(s)": [2.7], "H4–Ni(s)": [1.67]}, "own_bonds_Å": {"Cl1–Si2": 2.06, "Si2–H3": 1.48, "Si2–H4": 1.56, "Si2–Cl5": 2.07}, "bader_charge_e": -0.05, "bader_charges_e": {"Cl1": -0.73, "Si2": 2.63, "H3": -0.63, "H4": -0.58, "Cl5": -0.74}, "work_function_eV": {"clean": 4.92, "with_it": 4.97}, "d_band_centre_of_the_bonded_atoms_when_clean_eV": -2.02, "largest_move_of_a_slab_atom_Å": 0.17, "wavenumbers_cm-1": "38i 19 29 33 95 165 212 464 536 568 711 741 1217 1632 2165", "structure_Å": "Cl1 0.00 0.00 4.06; Si2 1.12 -0.56 2.43; H3 1.98 0.61 2.08; H4 -0.02 -1.16 1.55; Cl5 2.36 -2.14 2.92; Ni(s) 0.20 -0.93 -0.09"}}, "notes": ["SiH2Cl2* is taken as it lands from the gas, with no full bond from its Si to the slab. A form with one may be much lower, and may be the one in which it lands on another face.", "In RPBE the reactant lies above the free molecule at this structure, so that method's rates here mean little."], "run_times": ["a search for a fragment's poses with the learned potential PET-MAD (95 atoms): 630 s on 16 vCPUs (AMD EPYC).", "a search for a step's saddles with the learned potential PET-MAD (95 atoms): 1,619 s on 16 vCPUs (AMD EPYC).", "rev-vdW-DF2 search for a saddle and its ends in our DFT code, with the learned potential PET-MAD choosing the steps, 2 runs (95 atoms): 522 to 1,884 s each on 16 vCPUs (AMD EPYC).", "rev-vdW-DF2 relaxation of a slab in our DFT code (90 atoms): 40 s on 16 vCPUs (AMD EPYC).", "rev-vdW-DF2 single point on a slab in our DFT code, with a search for lower electronic states, 3 runs (90 to 95 atoms): 27 to 473 s each on 16 vCPUs (AMD EPYC).", "r²SCAN+rVV10 single point on a slab in our DFT code, with a search for lower electronic states, 2 runs (90 to 95 atoms): 126 to 164 s each on 16 vCPUs (AMD EPYC).", "optB88-vdW single point on a slab in our DFT code, with a search for lower electronic states, 2 runs (90 to 95 atoms): 44 to 66 s each on 16 vCPUs (AMD EPYC).", "RPBE single point on a slab in our DFT code, with a search for lower electronic states, 2 runs (90 to 95 atoms): 29 to 41 s each on 16 vCPUs (AMD EPYC).", "searches for saddles and their ends with a learned potential, and not DFT (95 atoms): 20 s on one shared H100.", "rev-vdW-DF2 force constants of an adsorbate by finite differences in our DFT code (95 atoms): 551 s on 16 vCPUs (AMD EPYC)."]}